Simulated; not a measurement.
{"formula": "Na2CaNpF8", "space_group": "I-4m2", "property": "effective masses", "method": {"name": "r²SCAN without spin–orbit coupling or phonons, as the bare bands' conductivity masses, averaged over each edge's carriers at 300 K", "program": "The DFT code and BoltzTraP2 26.3.1"}, "notes": ["A carrier's mass is the harmonic mean over directions.", "The distance to the next band is the least at one k-point, among the states within 0.1 eV of the edge.", "A density-of-states mass is that of one band with both spins which would hold as many carriers.", "The moments are held in their order, which a real crystal may have lost at 300 K. Another order, even of nearly the same energy, can halve or double a heavy mass.", "Values are capped at 50 mₑ. A heavier mass is only rough, and the interpolation's noise can make it far too light.", "In reality an actinide's 5f bands are much changed by spin–orbit coupling and by correlation, which are left out, so the figures for any edge that is made of them are only a rough guide.", "Coordinates of k are in the reciprocal axes of the conventional cell.", "The remaining notes are on the crystal's structure and ground state.", "A partly filled 5f shell has several states in r²SCAN, and a calculation can end in one that is up to 0.1 eV per atom above the lowest, with another gap and another ranking of the magnetic orders.", "The ground state's moments on neptunium are the spins alone, without the orbital moments that spin–orbit coupling brings. The real moments on neptunium, and their order, may be quite different, or they may vanish.", "r²SCAN puts the filled 5f levels of neptunium too high and the empty ones too low, so the real gap may be much wider than r²SCAN's, as it was by 1.5 to 2 eV in our tests of three dioxides.", "With spin–orbit coupling a gap in r²SCAN is usually too narrow, so it needn't be nearer the real one than the gap without.", "r²SCAN can choose the wrong magnetic order, or give one to a crystal that really has none."], "caution": "Some of these results are doubtful; see the notes after them.", "structure": {"cell": {"a": 5.452, "c": 10.851}, "sites": [["Na", "2a", 0, 0, 0], ["Na", "2c", 0, 0.5, 0.25], ["Ca", "2b", 0, 0, 0.5], ["Np", "2d", 0, 0.5, 0.75], ["F", "16j", 0.2355, 0.2566, 0.6281]], "relaxed_in": "r²SCAN", "starting_structure": "a calculated one from the Alexandria database"}, "values": {"electron_mass_mₑ": "over 50", "electron_masses_by_direction_mₑ": {"in the ab plane": 39, "along c": "over 50"}, "electron_density_of_states_mass_mₑ": 33, "effective_density_of_conduction_states_at_300_K_per_cm3": 4.7e+21, "conduction_bottom_at": "zone-boundary point k = (0.5, 0, 0.5)", "distance_to_the_next_conduction_band_of_its_spin_eV": 0.0, "distance_to_the_conduction_bottom_of_the_other_spin_eV": 0.98, "hole_mass_mₑ": "over 50", "hole_masses_by_direction_mₑ": {"in the ab plane": "over 50", "along c": "over 50"}, "hole_density_of_states_mass_mₑ": 34, "effective_density_of_valence_states_at_300_K_per_cm3": 4.9e+21, "valence_top_at": "zone-boundary point k = (0.5, 0.5, 0)", "distance_to_the_next_valence_band_of_its_spin_eV": 0.0, "distance_to_the_valence_top_of_the_other_spin_eV": 2.62}, "ground_state": {"method": "r²SCAN", "program": "dft", "energy_above_hull_meV_per_atom": 0, "magnetic_order": "ferromagnetic", "kind_of_order_is_decided_in_this_method": false}, "notes_on_the_results": {"notes": ["Electrons, whose edge lies at the zone-boundary point k = (0.5, 0, 0.5): 39.4 mₑ in the ab plane and 1600 along c, with a harmonic mean of 58. Their density-of-states mass, that of one band with both spins which would hold as many carriers as all their valleys do, is 32.6 mₑ. At the edge's own wavevector, the next band of its spin lies 0.03 eV higher. Among the states within 0.1 eV of the edge, that vertical distance falls to zero. The other spin's edge lies about 0.98 eV higher.", "Holes, whose edge lies at the zone-boundary point k = (0.5, 0.5, 0): 85 mₑ in the ab plane and 190 along c, with a harmonic mean of 100. Their density-of-states mass, that of one band with both spins which would hold as many carriers as all their valleys do, is 33.7 mₑ. At the edge's own wavevector, the next band of its spin lies 0.01 eV lower. Among the states within 0.1 eV of the edge, that vertical distance falls to zero. The other spin's edge lies about 2.62 eV lower.", "The gap of these bands, 1.76 eV, is well under HSE06's, 4.12, so their edges may be other states than the real ones, or have other shapes.", "The interpolation failed our checks on a uniform k-mesh of 392 points, so these masses are from one of 864, with any finer points near the band edges.", "The remaining notes are on the crystal's structure and ground state.", "The magnetic order is undecided, since the lowest states are too close to rank with confidence."], "on_the_method": {"known_error": "We have no test on magnets or on bands as narrow as its electrons' and holes', whose masses depend strongly on the functional, and whose real carriers often hop as small polarons."}}, "run_times": {"this_property": ["r²SCAN single point with band energies, 8 runs (12 atoms, 256 k-points, spin-polarised): from 16 s (bands at 46 k-points) to 95 s (bands at 320 k-points) on 16 vCPUs, summing to 5.0 min.", "r²SCAN single point with band energies, 2 runs (12 atoms, 256 k-points, bands at 1 k-point, spin-polarised): 32 to 60 s each on 4 vCPUs.", "BoltzTraP2, band interpolation and Boltzmann transport, 2 runs (12 atoms, 6 bands): 6 s (46 irreducible k-points) and 6 s (328 irreducible k-points) on 4 vCPUs (AMD EPYC).", "Together these used 87 vCPU-minutes."]}}